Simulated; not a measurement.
{"formula": "CaMgPt2Ge2", "space_group": "P-3m1", "property": "band gap", "method": {"name": "HSE06, without phonons or spin–orbit coupling", "program": "dft", "known_error": "In our tests HSE06 closed several narrow gaps, of up to 0.3 eV, and an optical one of 0.75 eV. A zero can also be false where the real crystal has a lower symmetry."}, "values": {"band_gap_eV": 0.0, "band_gap_with_spin_orbit_eV": null}, "structure": {"cell": {"a": 4.312, "c": 7.014}, "sites": [["Ca", "1a", 0, 0, 0], ["Mg", "1b", 0, 0, 0.5], ["Pt", "2d", "1/3", "2/3", 0.306], ["Ge", "2d", "1/3", "2/3", 0.7097]], "relaxed_in": "r²SCAN", "starting_structure": "a calculated one from the Alexandria database"}, "ground_state": {"method": "r²SCAN", "program": "dft", "energy_above_hull_meV_per_atom": 0, "band_gap_eV": 0.0, "band_gap_with_spin_orbit_eV": 0.0, "magnetic_order": "none"}, "notes_on_the_results": {"notes": ["HSE06 with spin–orbit coupling wasn't run, since so plain a metal would have no gap with it either."]}, "run_times": {"this_property": ["HSE06 single point with band energies (6 atoms, 196 k-points, bands at 7 k-points): 27 s on 16 vCPUs (AMD EPYC)."]}}